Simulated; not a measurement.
{"formula": "Y3Mg3Zn2Al", "space_group": "P-62m", "property": "orbital make-up of the electronic states", "method": {"name": "r²SCAN, with Löwdin's projections of the states", "program": "our DFT code", "known_error": "In our tests on 61 crystals, our DFT code and VASP agreed within 0.05 eV on a centre and 1 point on a share nine times in ten, but another choice of orbitals often changes a share by 10 to 60% of itself, and typically moves a centre by 0.1 eV, or by 0.3 for an early metal's d and 0.7 for a metal's p."}, "notes": ["Our DFT code projects the states on free atoms' orbitals, made orthogonal by Löwdin's method, and our own script averages over energy, so counts and shares are approximate.", "A shell's centre is the mean energy of the middle 80% of its filled states, over all its element's atoms, and its marks are the means around their 10% and 90% points. Its count includes its share of the bonds, so a formally empty shell has one too.", "In our tests against measurement (in arXiv:1505.05245 and arXiv:2007.11150), r²SCAN put the d states of Zn and Cd 1.6 to 3.2 eV too high.", "Energies are from the Fermi level, and states are counted down to −17 eV. A shell may have gaps between its marks, so its centre is a mean and needn't be a level. Weight in a distant band can pull a mark far out, and the centre too.", "Densities of states are of both spins, and are converged to about 5%, except beside narrow peaks and in dips. Those at the Fermi level are averaged over about 0.1 eV, so beside a steep edge they take in its tail.", "The rest of the states lies in shells that aren't named, such as most elements' outer s, or in no orbital, as between the atoms. Most metals' empty p shells aren't projected on, so their neighbours' counts and shares take in part of that weight.", "The d shell of Y is wide enough to take in part of the neighbours' states, so its weight in the filled states and at the Fermi level can be too high."], "structure": {"cell": {"a": 7.326, "c": 4.464}, "sites": [["Y", "3f", 0.426, 0, 0], ["Mg", "3g", 0.7562, 0, 0.5], ["Zn", "2d", "1/3", "2/3", 0.5], ["Al", "1a", 0, 0, 0]], "relaxed_in": "r²SCAN", "starting_structure": "a calculated one from the Open Quantum Materials Database"}, "values": {"filled_shells": {"Y 4d": {"electrons_per_atom": 2.4, "centre_eV": -1.36, "lower_mark_eV": -4.3, "upper_mark_eV": -0.2}, "Zn 3d": {"electrons_per_atom": 9.9, "centre_eV": -7.01, "lower_mark_eV": -7.1, "upper_mark_eV": -7.0}, "Al 3p": {"electrons_per_atom": 3.3, "centre_eV": -1.99, "lower_mark_eV": -4.2, "upper_mark_eV": -0.5}}, "states_at_the_fermi_level_per_eV_per_atom": 0.71, "mean_states_per_eV_per_atom_in_ranges_from_the_fermi_level": {"−1.5 to 0 eV": 0.68, "−0.3 to 0 eV": 0.83, "0 to 0.3 eV": 0.58, "0 to 1.5 eV": 0.61}, "shares_at_the_fermi_level_percent": {"Y 4d": 66, "Al 3p": 5, "the rest": 28}, "states_at_the_fermi_level_per_eV_per_atom_of_its_element": {"Y 4d": 1.4, "Zn 3d": 0.013, "Al 3p": 0.35}}, "ground_state": {"method": "r²SCAN", "program": "our DFT code", "energy_above_hull_meV_per_atom": 39, "magnetic_order": "none"}, "notes_on_the_results": {"notes": ["Within 1.5 eV of the Fermi level the density of states, per eV and atom and averaged over about 0.1 eV, is highest (0.85) at −0.15 eV. It stays above half of that from −1.48 to +0.28 eV. Within 1.5 eV of the Fermi level it is lowest (0.22) at +0.45 eV."]}, "run_times": {"this_property": ["Our DFT code, r²SCAN single point with density of states (9 atoms, 288 k-points, 1,815-point k-mesh for the density of states): 19 s on 16 vCPUs (AMD EPYC)."]}}